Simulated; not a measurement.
{"formula": "Ba5IrAg2", "space_group": "C2/c", "property": "plasma frequency and Fermi velocity", "method": {"name": "r²SCAN", "program": "The DFT code and BoltzTraP2 26.3.1", "known_error": "In our tests on 28 metals, its plasma frequencies missed the measured ones by 13% in the median and were mostly too high, most of all in the magnets Fe and FeSn, at 1.7 and 2.6 times the measured."}, "notes": ["BoltzTraP2 interpolated the bands from 2031 irreducible k-points. The sums over the Fermi surface are at 300 K, without spin–orbit coupling. The plasma frequency is Drude's, unscreened. All electrons are taken to have one mean free path λ, which isn't calculated. Correlations that make electrons heavier are left out."], "values": {"plasma_frequency_eV": 1.38, "rms_fermi_velocity_1e5_m_per_s": 2.35, "resistivity_times_mean_free_path_1e-16_ohm_m2": 66.1, "lowest_plasma_frequency_eV": 1.2, "highest_plasma_frequency_eV": 1.5, "resistivity_times_mean_free_path_along_best_axis_1e-16_ohm_m2": 57.0, "resistivity_times_mean_free_path_along_worst_axis_1e-16_ohm_m2": 81.5}, "structure": {"cell": {"a": 19.59, "b": 7.795, "c": 8.746, "beta": 97.56}, "sites": [["Ba", "4e", 0, 0.0797, 0.25], ["Ba", "8f", 0.1043, 0.3774, 0.9261], ["Ba", "8f", 0.2168, 0.0705, 0.3018], ["Ir", "4c", 0.25, 0.25, 0], ["Ag", "8f", 0.1004, 0.2027, 0.5685]], "relaxed_in": "r²SCAN", "starting_structure": "a calculated one from the Alexandria database"}, "ground_state": {"method": "r²SCAN", "program": "dft", "energy_above_hull_meV_per_atom": 47, "magnetic_order": "none"}, "notes_on_the_results": {"notes": ["The plasma frequency is 1.50 eV at 2° from [10−1], 1.41 along b and 1.20 at 25° from the normal to the ab plane, with a root mean square of 1.38. On their own k-mesh, these sums have 0.54 states per eV and atom at the Fermi level.", "The resistivity times λ is 57.0 × 10⁻¹⁶ Ω m² at 5° from [10−1], 64.2 along b and 81.5 at 28° from the normal to the ab plane, with a harmonic mean of 66.1."]}, "run_times": {"this_property": ["r²SCAN single point with band energies, 11 runs (16 atoms, 72 k-points): from 29 s (bands at 102 k-points) to 3.4 min (bands at 677 k-points) on 16 vCPUs, summing to 16 min.", "BoltzTraP2, band interpolation and Boltzmann transport, 5 runs (16 atoms, 9 bands): from 2 s (37 irreducible k-points) to 24 s (2,031 irreducible k-points) on 4 vCPUs (Intel Xeon), summing to 34 s.", "Together these used 4.2 vCPU-hours."]}}